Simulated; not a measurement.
{"formula": "LuVO4", "space_group": "I4_1/amd", "property": "the optical frequencies, with the atoms that move in each", "method": {"name": "lattice dynamics at Γ, starting from the crystal as relaxed in PBE", "program": "our DFT code", "run_in": "PBE", "as_run": ["Our DFT code calculated the vibrations at Γ by perturbation theory in PBE, for the relaxed crystal."], "in_general": "The harmonic frequencies at the zone centre of the primitive cell are calculated in the ground state's own method and magnetic order, for a metal or an insulator. They leave out the longitudinal shift, anharmonicity and the rest of the zone, so they can't show that a crystal is stable. Against 15 or more crystals' measurements, r²SCAN's and HSE06's highest frequency was typically 2 or 3% off, more if soft. Our DFT code gives the force constants, or VASP the forces on displaced atoms, from which our own scripts take them. The scripts impose the crystal's symmetry and the acoustic sum rule, and find the modes."}, "notes": ["Our DFT code calculated the vibrations at Γ by perturbation theory in PBE, for the relaxed crystal."], "structure": {"origin_choice": 2, "cell": {"a": 7.092, "c": 6.257}, "sites": [["Lu", "4a", 0, 0.75, 0.125], ["V", "4b", 0, 0.25, 0.375], ["O", "16h", 0, 0.0634, 0.1999]], "relaxed_in": "PBE", "starting_structure": "a measured one from the Crystallography Open Database"}, "values": {"lowest_optical_vibration_at_Γ_in_cm⁻¹": 99, "highest_vibration_at_Γ_without_the_longitudinal_shift_in_cm⁻¹": 883}, "notes_on_the_results": {"notes": ["Optical vibrations at Γ in cm⁻¹, each with the element that has the largest share of its kinetic energy: 99 (×2, 86% Lu), 104 (100% O), 106 (98% Lu), 156 (×2, 84% O), 169 (×2, 35% Lu), 174 (50% O), 183 (100% O), 225 (×2, 95% O), 229 (×2, 53% O), 255 (52% O), 260 (100% O), 304 (×2, 82% O), 347 (100% O), 360 (100% O), 381 (×2, 87% O), 428 (65% O), 435 (100% O), 470 (79% O), 766 (×2, 68% O), 795 (62% O), 807 (69% O), 822 (×2, 71% O), 864 (100% O), 883 (100% O). In a polar crystal these are the transverse frequencies.", "Each element's frequency in cm⁻¹, if one of its atoms moved in every primitive cell, all in step, with the other atoms held, as a root mean square over sites and directions: Lu 122, V 497 and O 484. The root mean square of all the frequencies at Γ, with the three acoustic ones as zero, is 447 cm⁻¹."]}, "run_times": {"this_calculation": ["Our DFT code, PBE DFPT Γ-point phonons with their ground state (12 atoms, 5×5×5 k-mesh): 30 s on 16 vCPUs (AMD EPYC)."]}}